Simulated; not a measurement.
{"formula": "Li5Tl2", "space_group": "R-3m", "property": "phonon-limited electrical resistivity", "method": {"name": "Harmonic phonons and their coupling to the electrons by linear response in PBEsol, with spin–orbit coupling, and then the Boltzmann equation, whose result our own script scales to the converged plasma energy", "program": "dft", "known_error": "In our tests on 16 heavy metals it gave 0.6 to 1.3 times the measured resistivities, and typically 0.85 times."}, "notes": ["The mesh of phonons stands for a supercell 13 Å wide. The electrons' smearing of 0.4 eV, with which the phonons were calculated, can hide a weak charge-density wave. For the sums over the Fermi surface, the phonons and their coupling were interpolated onto a much denser mesh.", "The resistivity that is given without an axis is the inverse of the conductivity's mean over directions, the mean free path is a mean too, and the plasma energy a root mean square.", "The wire is a square one along the best of three directions at right angles, whose walls scatter every electron diffusely. Wires in other directions may differ: in our two tests on cubic metals, they gave up to 7% more in NiAl, and about twice as much in ReO₃.", "In our tests on 19 superconductors, which were without spin–orbit coupling, λ in PBEsol missed the value inferred from experiment by a factor of 1.4 on average.", "It's in PBEsol since we don't run r²SCAN's linear response with spin–orbit coupling."], "caution": "Some of these results are doubtful; see the notes after them.", "structure": {"cell": {"a": 4.698, "c": 20.353}, "sites": [["Li", "3a", 0, 0, 0], ["Li", "6c", 0, 0, 0.146], ["Li", "6c", 0, 0, 0.2875], ["Tl", "6c", 0, 0, 0.4258]], "relaxed_in": "r²SCAN", "starting_structure": "a measured one from the Crystallography Open Database"}, "values": {"resistivity_300K_microohm_cm": 23, "resistivity_by_axis_300K_microohm_cm": {"a": 21, "c": 28}, "resistivity_rise_300K_percent_per_K": 0.36, "resistivity_77K_microohm_cm": 4.3, "resistivity_of_8nm_wire_along_best_of_three_axes_300K_microohm_cm": 36, "current_weighted_mean_free_path_300K_nm": 6.2, "drude_lifetime_300K_fs": 7.8, "electronic_thermal_conductivity_by_wiedemann_franz_300K_W_per_m_K": 32, "plasma_energy_eV": 5.2, "plasma_energy_by_axis_eV": {"a": 5.4, "c": 4.7}, "root_mean_square_fermi_speed_1e6_m_per_s": 0.74, "states_of_both_spins_at_fermi_level_per_eV_per_atom": 0.33, "electron_phonon_coupling_lambda": 0.55, "transport_electron_phonon_coupling": 0.55, "phonon_energy_below_which_half_of_the_transport_coupling_lies_meV": 6.1, "phonon_energy_below_which_half_of_the_resistivity_at_77K_lies_meV": 5.4}, "ground_state": {"method": "r²SCAN", "program": "dft", "energy_above_hull_meV_per_atom": 0, "magnetic_order": "none"}, "notes_on_the_results": {"notes": ["The values aren't for the structure given, but for the one to which it relaxes again in PBEsol without spin–orbit coupling, where its volume is 2.4% smaller.", "In μΩ cm, the resistivity is 1207 times the transport coupling, λ_tr, over the square of the plasma energy in eV, times 0.95 for how fully 300 K excites the phonons, and times 0.99 for the rest: the current favours the states that scatter least, and the bands change within kT of the Fermi level. The rise with temperature and the value at 77 K are by Ziman's formula, which at 77 K lay 10 to 80% above the full Boltzmann equation in our tests.", "The mean free path isn't scaled to the converged plasma energy, and its convergence with the mesh for the Fermi surface wasn't checked. With an eighth of the points on the mesh for the Fermi surface, the resistivity comes out within 1%, and the wire's differs by under 1%. The full mesh's density of states is within 3% of the converged one. The phonons' own mesh wasn't refined. At q = (0, 0, 1.5) and q = (0.5, 0, 0.5) in the reciprocal axes of the cell that is given, where a distortion would double the primitive cell, the phonons are merely interpolated, so an instability there could be missed."]}, "run_times": {"this_property": ["PBEsol single point, 2 runs (7 atoms): 6 s (108 k-points) and 11 s (864 k-points) on 4 vCPUs (Intel Xeon).", "PBEsol relaxation (7 atoms, 320 k-points, 6 steps): 14 s on 4 vCPUs (Intel Xeon).", "PBEsol+SOC DFPT electron–phonon coupling with its ground state, Boltzmann resistivity and Eliashberg equations (7 atoms, 432 k-points, 16-point q-mesh, 8,192-point fine k- and q-mesh): 25 min on 60 vCPUs (Intel Xeon).", "Together these used 25 vCPU-hours."]}}